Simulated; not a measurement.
{"formula": "Ag2CrO2(PO4)", "space_group": "C2/m", "property": "magnetic ground state among collinear orders", "method": {"name": "r²SCAN+U (U = 1 eV on Cr)", "program": "dft", "known_error": "On oxides and halides with a U in our tests, it told rightly whether a magnet has a net moment or is an antiferromagnet in 158 of 184, missed measured ordered moments by 0.3 μB on average, and gave an order to 10 of 11 that really have none. Its competing phases and elements may have used any of our builds. Put on one zero, their energies agreed within 0.13 meV per atom in nine of ten, but about one magnetic run in fifty ended in another state."}, "notes": ["The moments are spins alone, and a site's is that within a sphere whose radius is about 0.4 of its atom's shortest bond.", "A label such as O2 counts that element's sites, in the structure's order."], "caution": "Some of these results are doubtful; see the notes after them.", "structure": {"cell": {"a": 12.204, "b": 6.321, "c": 6.329, "beta": 91.32}, "sites": [["Ag", "8j", 0.1041, 0.2545, 0.1261], ["Cr", "4i", 0.1185, 0, 0.5791], ["P", "4i", 0.3458, 0, 0.3435], ["O", "4i", 0.0094, 0, 0.3038], ["O", "4i", 0.2123, 0, 0.7586], ["O", "4i", 0.2184, 0, 0.3237], ["O", "4i", 0.3937, 0, 0.1218], ["O", "8j", 0.116, 0.3044, 0.532]], "relaxed_in": "r²SCAN+U (U = 1 eV on Cr)", "starting_structure": "a calculated one from the Open Quantum Materials Database"}, "values": {"magnetic_order": "ferromagnetic", "kind_of_order_is_decided_in_this_method": false, "net_moment_μB_per_formula_unit": 1.0, "magnetisation_T": 0.096, "site_moments_μB": {"Cr": 0.9, "O2": -0.16}, "list_of_orders": [{"order": "spins opposed in none of the Cr–Cr pairs at 3.04 Å, half at 4.63 Å and all at 6.12 Å", "energy_meV_per_magnetic_atom": -0.3}, {"order": "spins opposed in none of the Cr–Cr pairs at 3.04 Å, none at 4.63 Å and all at 6.12 Å", "energy_meV_per_magnetic_atom": 0.0}, {"order": "parallel spins", "energy_meV_per_magnetic_atom": 0}, {"order": "spins opposed in none of the Cr–Cr pairs at 3.04 Å, half at 4.63 Å and none at 6.12 Å", "energy_meV_per_magnetic_atom": 0.0}, {"order": "spins opposed in all of the Cr–Cr pairs at 3.04 Å, half at 4.63 Å and all at 6.12 Å", "energy_meV_per_magnetic_atom": 2.4}]}, "ground_state": {"method": "r²SCAN+U", "program": "dft", "energy_above_hull_meV_per_atom": 61}, "notes_on_the_results": {"notes": ["By their coarse meshes of k-points, the list's energies can be several meV off.", "In r²SCAN the crystal comes out antiferromagnetic instead.", "The magnetic order is undecided, since the lowest states are too close to rank with confidence. One of them has opposed spins and no net moment, and the values are for another.", "No state is clearly lower than this one, of those found from 18 collinear starts. The list's distances and energies, per Cr, are from rougher runs with fewer k-points, on the structure relaxed from parallel spins. With the full k-points, and relaxed only where that promised a gain, the best other state lies 0.3 meV per Cr lower. That is so slight that parallel spins are shown by convention. The gap depends on the order: in r²SCAN+U and on the same k-points, another state, with opposed spins and no net moment, has a gap that is 0.25 eV wider. In the rougher runs, an opposed order at +3.0 meV per Cr has a gap in r²SCAN+U that is 0.33 eV wider than parallel spins'. The list leaves out further states, from +1.0 up.", "The electrons with a U may settle in several states, and this is the lowest that a search found in this cell.", "In our tests on oxides of tetravalent or pentavalent Cr, so narrow a gap in r²SCAN with a U was typically a quarter of HSE06's. So it may be several times too narrow, though the only one that we could set against measurement was too wide."]}}